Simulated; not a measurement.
{"formula": "Rb2In2As3", "space_group": "C2/m", "property": "band gap", "method": {"name": "HSE06, without phonons or spin–orbit coupling, but for the values that name the coupling", "program": "dft", "known_error": "In our tests HSE06 closed several narrow gaps, of up to 0.3 eV, and an optical one of 0.75 eV. A zero can also be false where the real crystal has a lower symmetry."}, "notes": ["The change that spin–orbit coupling makes to the gap is from HSE06 made self-consistent with it."], "caution": "The crystal's structure or ground state is in some doubt; see the notes after the results.", "structure": {"cell": {"a": 18.432, "b": 4.5, "c": 12.788, "beta": 125.16}, "sites": [["Rb", "4i", 0.1262, 0, 0.4795], ["Rb", "4i", 0.2306, 0, 0.8369], ["In", "4i", 0.0868, 0, 0.1452], ["In", "4i", 0.4724, 0, 0.2134], ["As", "4i", 0.095, 0, 0.9407], ["As", "4i", 0.3567, 0, 0.7138], ["As", "4i", 0.4364, 0, 0.3883]], "relaxed_in": "r²SCAN+rVV10", "starting_structure": "a calculated one from the Alexandria database"}, "values": {"band_gap_eV": 0.0, "band_gap_with_spin_orbit_eV": 0.0}, "ground_state": {"method": "r²SCAN+rVV10", "program": "dft", "energy_above_hull_meV_per_atom": 39, "band_gap_eV": 0.0, "magnetic_order": "none"}, "notes_on_the_results": {"notes": ["The bands touch, cross or nearly do, so any gap is under 0.05 eV.", "The band edges aren't followed once the gap has closed, so how far the bands overlap or have crossed is unknown.", "With the coupling, the valence and conduction bands overlap, by at least 0.04 eV.", "The remaining notes are on the crystal's structure and ground state.", "The ground state's bands, in r²SCAN+rVV10, touch or overlap only slightly, and that functional can close a real gap."]}, "run_times": {"this_property": ["HSE06 single point with band energies (14 atoms, 48 k-points, bands at 6 k-points): 45 s on 32 vCPUs (Intel Xeon).", "r²SCAN+SOC single point with band energies (14 atoms, 81 k-points, with a search for the band edges over many further k-points): 24 s on 16 vCPUs (AMD EPYC).", "HSE06+SOC single point with band energies (14 atoms, 48 k-points, bands at 4 k-points): 12 min on 16 vCPUs (Intel Xeon).", "r²SCAN single point (14 atoms, 24 k-points): 13 s on 4 vCPUs (Intel Xeon).", "r²SCAN single point (14 atoms, 240 k-points): 22 s on 16 vCPUs (Intel Xeon).", "r²SCAN single point with band energies, 3 runs (14 atoms, 120 k-points): from 15 s (bands at 45 k-points) to 34 s (bands at 168 k-points) on 16 vCPUs (Intel Xeon), summing to 80 s.", "Together these used 4.1 vCPU-hours."]}}